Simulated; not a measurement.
{"reaction": "V(OEt)4 → V(OEt)3 + OEt", "what": "Loss of OEt from tetraethoxovanadium as a radical, in the gas", "ligands": {"OEt": "ethoxo"}, "about": "Each species is calculated as one uncharged molecule in vacuum, in its lowest form found, whatever its form in a real solid, liquid or vapour. Molecules are chosen to fill series, and some have never been made.", "series": ["Loss of OEt from M(OEt)4 as a radical, in the gas", "Loss of X from VX4 as a radical, in the gas"], "method": {"program": "The DFT code, in Gaussian basis sets, with all electrons and scalar relativity (X2C).", "structures": "Shapes, conformers and spins were searched with the learned potential OrbMol-v2. The lowest few of each spin were then relaxed in PBE0-D3(BJ), which also gave the harmonic vibrations. That used x2c-TZVPPall on C and H, and the energies' basis on other atoms.", "energies": "Single points on those structures, each with a search for lower electronic states, in x2c-TZVPPall (quadruple zeta from K on) with added diffuse functions, and with no counterpoise correction. Open shells are unrestricted, and so is a singlet where that lowers it. Each species has the spin that is lowest in ωB97M-V, which is the main method. ωB97M(2) is a double hybrid. Its second-order term can fail badly for a partly filled d shell, above all in the first row.", "thermal_terms": "An ideal gas at 1 bar, of rigid rotors with PBE0-D3(BJ)'s unscaled harmonic vibrations. The entropy of modes under about 100 cm⁻¹ is damped by Grimme's formula. Only one conformer counts, so entropies and free energies of floppy molecules are rough. All the methods share these terms, and the spin–orbit shift.", "charges_and_bond_orders": "Intrinsic charges and spin populations come from the DFT code's own form of intrinsic atomic orbitals, and bond orders are Wiberg–Mayer indices in similar orbitals.", "spin_orbit_coupling": "Only degenerate radicals' first-order lowering is counted, from their PBE0 orbitals, or for a free atom from the DFT code's built-in PBE atom."}, "check_against_measurements": "This reaction counts as unchecked, as the check had too few cases like it. On 30 measured transition metals' bond enthalpies (nearly all to F, Cl or methyl, and none of them to Zr or Hf), ωB97M-V is off by a mean of 18 kJ/mol (4.8%), and passes the marks that were set beforehand.", "check_of_the_search": "Of 139 random reactions that were searched again, with 2.5 times the effort and other random starts, 0 of 263 species and 2 of 32 saddles came out over 4 kJ/mol lower. The largest fall in a barrier was 41 kJ/mol (13%). The reaction enthalpies moved by a mean of 0.1 kJ/mol (0.04%). That leaves out 1 whose repeat hadn't ended.", "products_less_reactants": {"enthalpy_at_298_K_kJ_per_mol": {"ωB97M-V": 328.6, "PBE0-D3(BJ)": 326.3, "r²SCAN-D4": 359.3, "ωB97M(2)": 362.8}, "agreement": "The 4 values agree on its sign. They span 36 kJ/mol, or 11% of ωB97M-V's.", "its_parts_kJ_per_mol": {"ωB97M-V electronic energy": 344.3, "spin–orbit shift": 0.0, "PBE0-D3(BJ) zero-point energy": -19.2, "heating to 298 K": 3.5}, "PBE0-D3(BJ)_entropy_at_298_K_J_per_mol_K": 217, "ωB97M-V_Gibbs_energy_at_1_bar_kJ_per_mol": {"298 K": 264, "500 K": 219, "700 K": 175}, "D3(BJ)_dispersion's_part_of_PBE0's_value_kJ_per_mol": 17.4}, "the_broken_bond_in_PBE0-D3(BJ)": {"ligand": "OEt", "distances_Å": {"V–O": 1.786}, "bond_order": 0.9, "relaxed_force_constant_N_per_m": 366, "ligand's_intrinsic_charge_e": -0.4, "ligand's_Bader_charge_e": -0.55, "electronic_energy_to_part_the_unrelaxed_fragments_kJ_per_mol": 401, "their_relaxation_afterwards_kJ_per_mol": {"the rest": -49, "the ligand": -9}}, "ceilings_on_the_rate": {"method": "A rough ceiling, as no path was searched: the equilibrium constant, times the rate at which the two products would rejoin if every collision of hard spheres 5 Å across did so, and at most kT/h. A barrier to rejoining, a change of spin or the need to line up makes the real rate lower, perhaps by powers of ten. It's the forward rate alone, in the high-pressure limit, so a small molecule at a reactor's pressure can be far slower, and a surface far faster. The rates aren't checked against measurements, and an error of 10 kJ/mol changes one 8-fold at 300 °C. The methods share their entropies, whose error can be tenfold too, and isn't in the spread.", "200 °C": {"log10_of_the_rate_per_s": {"ωB97M-V": -15.1, "PBE0-D3(BJ)": -14.8, "r²SCAN-D4": -18.5, "ωB97M(2)": -18.8}, "spread_across_methods_in_powers_of_ten": 4.0, "in_ωB97M-V": {"set_by": "the products' parting", "ΔH_kJ_per_mol": 328, "log10_of_the_prefactor_of_exp(−ΔH/RT)_per_s": 21.1}}, "300 °C": {"log10_of_the_rate_per_s": {"ωB97M-V": -8.8, "PBE0-D3(BJ)": -8.6, "r²SCAN-D4": -11.6, "ωB97M(2)": -11.9}, "spread_across_methods_in_powers_of_ten": 3.3, "in_ωB97M-V": {"set_by": "the products' parting", "ΔH_kJ_per_mol": 327, "log10_of_the_prefactor_of_exp(−ΔH/RT)_per_s": 21.0}}, "400 °C": {"log10_of_the_rate_per_s": {"ωB97M-V": -4.3, "PBE0-D3(BJ)": -4.2, "r²SCAN-D4": -6.7, "ωB97M(2)": -7.0}, "spread_across_methods_in_powers_of_ten": 2.8, "in_ωB97M-V": {"set_by": "the products' parting", "ΔH_kJ_per_mol": 326, "log10_of_the_prefactor_of_exp(−ΔH/RT)_per_s": 21.0}}}, "species": [{"species": "V(OEt)4", "name": "tetraethoxovanadium", "formula": "C8H20O4V", "spin": "doublet", "⟨S²⟩_in_ωB97M-V": 0.756, "starts_relaxed": {"by the learned potential": 56, "by DFT, until clearly higher": 2}, "in_PBE0-D3(BJ)": {"bonds_to_the_centre": [{"ligand": "OEt", "count": 2, "distances_Å": {"V–O": 1.778}, "bond_order": 0.93, "relaxed_force_constant_N_per_m": 381, "ligand's_intrinsic_charge_e": -0.38}, {"ligand": "OEt", "count": 2, "distances_Å": {"V–O": 1.763}, "bond_order": 0.95, "relaxed_force_constant_N_per_m": 390, "ligand's_intrinsic_charge_e": -0.36}], "angles_degrees": {"O–V–O": [102, 108, 110, 112, 114]}, "centre's_charge_e": {"intrinsic": 1.5, "Bader": 2.16}, "centre's_intrinsic_spin_population": 1.02, "dipole_moment_D": 1.73, "highest_filled_level_eV": -6.09, "orbital_gap_eV": 4.52, "zero_point_energy_kJ_per_mol": 739.6, "entropy_at_298_K_J_per_mol_K": 600, "strongest_harmonic_infrared_bands_[cm⁻¹,km/mol]": [[662, 179], [689, 303], [1096, 333], [1125, 219], [1132, 316]], "atoms_Å": "V 0.000 0.000 0.000; C 1.319 3.308 0.447; C 2.031 1.973 0.438; O 1.379 1.048 -0.402; H 0.316 3.199 0.865; H 1.865 4.029 1.059; H 1.235 3.707 -0.565; H 3.054 2.091 0.064; H 2.092 1.579 1.459; C -2.814 2.180 0.004; C -2.004 1.711 -1.184; O -1.407 0.455 -0.960; H -3.597 1.458 0.243; H -3.286 3.139 -0.217; H -2.179 2.304 0.883; H -2.646 1.609 -2.065; H -1.227 2.445 -1.431; C 2.755 -2.337 -0.206; C 1.459 -2.389 0.571; O 0.427 -1.709 -0.107; H 3.537 -2.884 0.324; H 3.082 -1.304 -0.339; H 2.626 -2.785 -1.192; H 1.133 -3.426 0.704; H 1.597 -1.962 1.573; C -1.474 0.632 3.778; C -1.286 -0.196 2.528; O -0.285 0.381 1.722; H -1.786 1.646 3.523; H -0.540 0.693 4.338; H -2.237 0.188 4.422; H -0.996 -1.221 2.791; H -2.232 -0.262 1.974"}}, {"species": "V(OEt)3", "name": "triethoxovanadium", "formula": "C6H15O3V", "spin": "triplet", "⟨S²⟩_in_ωB97M-V": 2.01, "spins_tried": ["singlet", "triplet"], "electronic_energies_of_other_low_spins_over_this_one_kJ_per_mol": {"broken-symmetry singlet (a mixture of spins, with ⟨S²⟩ = 0.73 in ωB97M-V)": {"ωB97M-V": 24.4, "PBE0-D3(BJ)": 30.8, "r²SCAN-D4": 24.3, "ωB97M(2)": 21.9}}, "starts_relaxed": {"by the learned potential": 98, "by DFT, until clearly higher": 6}, "in_PBE0-D3(BJ)": {"bonds_to_the_centre": [{"ligand": "OEt", "count": 2, "distances_Å": {"V–O": 1.762}, "bond_order": 0.93, "relaxed_force_constant_N_per_m": 314, "ligand's_intrinsic_charge_e": -0.41}, {"ligand": "OEt", "count": 1, "distances_Å": {"V–O": 1.804}, "bond_order": 0.85, "relaxed_force_constant_N_per_m": 348, "ligand's_intrinsic_charge_e": -0.46}], "angles_degrees": {"O–V–O": [113, 115, 131]}, "centre's_charge_e": {"intrinsic": 1.29, "Bader": 1.82}, "centre's_intrinsic_spin_population": 2.07, "dipole_moment_D": 2.49, "highest_filled_level_eV": -5.72, "orbital_gap_eV": 4.5, "zero_point_energy_kJ_per_mol": 551.3, "entropy_at_298_K_J_per_mol_K": 537, "strongest_harmonic_infrared_bands_[cm⁻¹,km/mol]": [[611, 178], [636, 179], [1163, 395], [1185, 581], [1225, 216]], "atoms_Å": "V 0.000 0.000 0.000; C 0.760 1.664 -3.219; C 1.709 1.598 -2.042; O 1.151 0.928 -0.958; H 0.506 0.661 -3.565; H 1.215 2.209 -4.049; H -0.164 2.175 -2.938; H 1.987 2.610 -1.723; H 2.635 1.087 -2.332; C -1.716 2.367 1.243; C -0.927 1.575 2.269; O -0.178 0.533 1.714; H -1.050 2.816 0.502; H -2.431 1.724 0.723; H -2.277 3.172 1.725; H -0.247 2.249 2.805; H -1.613 1.156 3.016; C -2.707 -0.588 -2.299; C -2.293 -1.615 -1.267; O -1.218 -1.182 -0.495; H -2.999 0.346 -1.816; H -3.556 -0.951 -2.883; H -1.885 -0.377 -2.985; H -2.015 -2.554 -1.762; H -3.135 -1.841 -0.602"}}, {"species": "OEt", "name": "ethoxyl radical", "formula": "C2H5O", "smiles": "CC[O]", "spin": "doublet", "⟨S²⟩_in_ωB97M-V": 0.754}], "run_times": ["search over shapes, conformers and spins, with the learned potential OrbMol-v2, 3 runs (8 to 33 atoms): 22 to 872 s each on 4 vCPUs (AMD EPYC).", "PBE0-D3(BJ) relaxations and vibrations, in the DFT code (33 atoms): 1,192 s on 16 vCPUs (AMD EPYC).", "single points in four functionals, with PBE0's charges and bond orders, in the DFT code (33 atoms): 398 s on 16 vCPUs (AMD EPYC).", "PBE0-D3(BJ) relaxations and vibrations, in the DFT code (25 atoms): 3,817 s on 8 vCPUs (AMD EPYC).", "single points in four functionals, with PBE0's charges and bond orders, in the DFT code, 2 runs (25 atoms): 559 to 622 s each on 8 vCPUs (AMD EPYC).", "PBE0-D3(BJ) relaxations and vibrations, in the DFT code (8 atoms): 45 s on 4 vCPUs (AMD EPYC).", "single points in four functionals, with PBE0's charges and bond orders, in the DFT code (8 atoms): 31 s on 4 vCPUs (AMD EPYC).", "PBE0-D3(BJ) single points of the two unrelaxed fragments, in the DFT code (25 atoms): 36 s on 8 vCPUs (AMD EPYC)."]}